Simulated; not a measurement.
{"formula": "RbH", "space_group": "Fm-3m", "property": "Seebeck coefficient against doping and temperature", "of": {"carriers": "holes"}, "method": {"name": "Boltzmann equation at a constant relaxation time, on HSE06's bands with spin–orbit coupling, as our own script fitted them to its levels and r²SCAN's", "program": "The DFT code and BoltzTraP2 26.3.1", "known_error": "In our only tests with gaps over 1 eV in r²SCAN, on three oxides and TiCoSb, whose gaps reach 2.2 eV, it fell short of all 14 measured coefficients, typically by a third."}, "notes": ["BoltzTraP2 interpolated the bands from 114 k-points that symmetry leaves distinct, and misses further points near the edges by about 1 meV.", "Each mass is that of one parabolic band with as many holes and the same conductivity or Seebeck coefficient.", "While one sign of carrier conducts, the coefficient depends on how the relaxation time changes with energy, and not on its length. The second set of values has scattering in proportion to the density of states, which in doped crystals missed measurements by more, nearly always falling short, and sometimes had the wrong sign.", "Doping only moves the Fermi level in the static crystal's bands, which is crude at 10²¹ per cm³. Phonon drag and polarons are left out, and whether the crystal can be so doped or so heated isn't calculated.", "The remaining notes are on the crystal's structure and ground state.", "The gap in r²SCAN+rVV10 is typically 20 to 30% too narrow, by our tests."], "caution": "Some of these results are doubtful; see the notes after them.", "values": {"net_doping_per_cm3": [1e+18, 1e+19, 1e+20, 1e+21], "seebeck_coefficient_microvolt_per_K": {"300 K": [632, 435, 242, 89], "600 K": [730, 532, 336, 158], "900 K": [789, 591, 394, 206]}, "seebeck_coefficient_with_scattering_by_density_of_states_microvolt_per_K": {"300 K": [576, 378, 189, 46], "600 K": [665, 467, 272, 95], "900 K": [720, 522, 325, 139]}, "conductivity_over_relaxation_time_1e18_per_ohm_m_s": {"300 K": [0.028, 0.28, 2.8, 25], "600 K": [0.025, 0.25, 2.4, 22], "900 K": [0.021, 0.21, 2.1, 19]}, "fermi_level_below_the_valence_band_top_eV": {"300 K": [-0.13, -0.07, 0.0, 0.11], "600 K": [-0.31, -0.19, -0.07, 0.08], "900 K": [-0.52, -0.35, -0.16, 0.04]}, "conductivity_mass_in_electron_masses": {"300 K": [1.0, 1.0, 1.0, 1.1], "600 K": [1.1, 1.1, 1.2, 1.3], "900 K": [1.3, 1.3, 1.3, 1.4]}, "seebeck_mass_in_electron_masses": {"300 K": [2.9, 2.9, 3.0, 3.1], "600 K": [3.1, 3.1, 3.2, 3.3], "900 K": [3.3, 3.3, 3.3, 3.4]}, "highest_power_factor_over_relaxation_time_1e10_W_per_m_K2_s": {"300 K": 21, "600 K": 56, "900 K": 83}, "doping_at_that_power_factor_per_cm3": {"300 K": 4e+20, "600 K": 1e+21, "900 K": 1e+21}, "seebeck_coefficient_at_that_power_factor_microvolt_per_K": {"300 K": 136, "600 K": 158, "900 K": 206}, "gap_of_these_bands_eV": 3.9}, "structure": {"cell": {"a": 5.948}, "sites": [["Rb", "4a", 0, 0, 0], ["H", "4b", 0.5, 0.5, 0.5]], "relaxed_in": "r²SCAN+rVV10", "starting_structure": "a measured one, of the deuterated compound, from the Crystallography Open Database"}, "ground_state": {"method": "r²SCAN+rVV10", "program": "dft", "energy_above_hull_meV_per_atom": 0, "magnetic_order": "none"}, "notes_on_the_results": {"notes": ["The bands are r²SCAN's, corrected by a fit to HSE06's own levels at 58 k-points. Near the edges the fit misses a point that is left out of it by about 1 meV, on average.", "The bands have a gap of 3.90 eV, against a gap of 3.31 eV in r²SCAN with spin–orbit coupling.", "Within 0.3 eV of their top, the valence bands have maxima at L (4 valleys). Valleys with a barrier of under 15 meV between them count as one.", "The highest power factor is sought among the dopings of 10¹⁷ to 10²¹ per cm³ that give the coefficient the carriers' own sign, and leave the Fermi level within 0.5 eV of the gap. At 600 and 900 K it is still rising at one of those limits.", "The remaining notes are on the crystal's structure and ground state.", "Learned potentials relaxed some other structures of this formula and put them higher, and DFT didn't calculate them, so one may still be lower."]}, "run_times": {"this_property": ["r²SCAN single point, 2 runs (2 atoms): 3 s (6×6×6 k-mesh) and 4 s (9×9×9 k-mesh) on 4 vCPUs (AMD EPYC).", "r²SCAN single point with band energies, 2 runs (2 atoms, 6×6×6 k-mesh): 4 s (bands at 47 k-points) and 4 s (bands at 3 k-points) on 4 vCPUs.", "r²SCAN+SOC single point with band energies, 4 runs (2 atoms, 6×6×6 k-mesh): from 5 s (bands at 34 k-points) to 7 s (bands at 69 k-points) on 4 vCPUs (AMD EPYC), summing to 23 s.", "Gaussian-process model of a hybrid's correction to the bands, 3 runs: 1 s each on 4 vCPUs (AMD EPYC), summing to 3 s.", "HSE06+SOC single point with band energies, 2 runs (2 atoms, 5×5×5 k-mesh, light settings): 6 s (bands at 28 k-points) and 9 s (bands at 20 k-points) on 16 vCPUs (AMD EPYC).", "BoltzTraP2, band interpolation and Boltzmann transport (2 atoms, 2 bands, 114 irreducible k-points): 5 s on 4 vCPUs (AMD EPYC).", "BoltzTraP2, band interpolation and search for valleys (2 atoms, 2 bands, 114 irreducible k-points): 3 s on 4 vCPUs (AMD EPYC).", "Together these used 7.3 vCPU-minutes."]}}